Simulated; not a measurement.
{"formula": "(H3O)UO2(HSeO3)(SeO4)", "space_group": "P2_1/c", "property": "Bader charges", "method": {"name": "r²SCAN+rVV10, with Bader's analysis of the density", "program": "our DFT code", "known_error": "In our tests on over 100 crystals, our DFT code's and VASP's mean charges of an element differed by 0.01 e in the median, and by about 0.3 e at most, in perchlorates, where our DFT code's match a calculation with all the electrons."}, "notes": ["Sites are numbered by element in the order of the structure's list, and are given only where an element's atoms differ by 0.05 e or more.", "A Bader charge is not an oxidation state: in a salt it's usually smaller, and in an alloy it also counts how the atoms share the space.", "Our own script averages the atoms' charges, and gives any maximum of the density on a bond between two like atoms of a non-metal or metalloid to those atoms.", "The values leave out spin–orbit coupling.", "The remaining notes are on the crystal's structure and ground state.", "Where empty 5f levels set the gap, that in r²SCAN+rVV10 can be far narrower than a hybrid functional's, and we haven't tested it against measurement.", "With spin–orbit coupling a gap in r²SCAN+rVV10 is usually too narrow, so it needn't be nearer the real one than the gap without."], "caution": "The crystal's structure or ground state is in some doubt; see the notes after the results.", "structure": {"cell": {"a": 7.92, "b": 10.517, "c": 11.818, "beta": 121.04}, "sites": [["U", "4e", 0.1811, 0.201, 0.3008], ["H", "4e", 0.2682, 0.6075, 0.6582], ["H", "4e", 0.3332, -0.0158, 0.0781], ["H", "4e", 0.3335, 0.6682, 0.5614], ["H", "4e", 0.5144, 0.6752, 0.3727], ["Se", "4e", 0.2657, 0.5383, 0.2323], ["Se", "4e", 0.2907, 0.6299, 0.9167], ["O", "4e", 0.0745, 0.6852, 0.8801], ["O", "4e", 0.0972, 0.5704, 0.2731], ["O", "4e", 0.229, 0.1156, 0.1912], ["O", "4e", 0.1364, 0.2203, 0.9153], ["O", "4e", 0.2945, 0.0224, 0.45], ["O", "4e", 0.2582, 0.5954, 0.5703], ["O", "4e", 0.3152, 0.1157, 0.7644], ["O", "4e", 0.3449, 0.6612, 0.8036], ["O", "4e", 0.4856, 0.5874, 0.3841], ["O", "4e", 0.4486, 0.7068, 0.0543]], "relaxed_in": "r²SCAN+rVV10", "starting_structure": "a calculated one from the Materials Project"}, "values": {"mean_charges_e": {"U": 3.12, "H": 0.66, "Se": 2.55, "O": -1.09}, "charges_of_unlike_sites_e": {"H1": 0.68, "H2": 0.68, "H3": 0.67, "H4": 0.63, "Se1": 2.1, "Se2": 3.0, "O1": -1.12, "O2": -1.12, "O3": -0.91, "O4": -0.9, "O5": -1.11, "O6": -1.22, "O7": -1.12, "O8": -1.11, "O9": -1.11, "O10": -1.15}, "mean_basin_volumes_Å3": {"U": 14.6, "H": 1.6, "Se": 12.8, "O": 16.2}}, "ground_state": {"method": "r²SCAN+rVV10", "program": "our DFT code", "energy_above_hull_meV_per_atom": 7, "magnetic_order": "none"}, "notes_on_the_results": {"notes": ["The remaining notes are on the crystal's structure and ground state.", "The crystal's relaxation moved far from the starting structure.", "The ground state's band edges weren't searched for again with spin–orbit coupling, so its gap with that may be too wide."]}, "run_times": {"this_property": ["Our DFT code, r²SCAN+rVV10 single point with Bader charges (68 atoms, 48 k-points): 1.7 min on 16 vCPUs (Intel Xeon)."]}}